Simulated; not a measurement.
{"formula": "Mn7C3", "space_group": "Pnma", "property": "lattice thermal conductivity", "of": {"temperature_K": 300}, "method": {"name": "harmonic phonons by finite displacements in r²SCAN", "program": "Our DFT code for the forces and phonopy 4.13 for the interpolation, with our own scripts for the force constants and sums", "known_error": "In our tests of r²SCAN, 11 of 136 crystals with a measured structure had an imaginary mode, and in 7 crystals whose lowest mode was at 20i to 73i cm⁻¹, VASP's lay within 9 cm⁻¹ of it."}, "notes": ["The electrons are smeared by 0.15 eV, which weakens any anomaly that comes from the Fermi surface.", "The k-points can move a metal's low modes far: in our tests a denser mesh raised one by half in one metal, and made a large imaginary one real in another.", "Wavevectors q are in the reciprocal axes of the conventional cell.", "The remaining notes are on the crystal's structure and ground state.", "r²SCAN can give a metal moments that are too large, or that the real one lacks, and can choose the wrong order.", "r²SCAN's large moments on Mn made several metals' volumes over 5% too large in our tests."], "caution": "The crystal's structure or ground state is in some doubt; see the notes after the results.", "values": {"conductivity_W_per_m_K": null}, "structure": {"cell": {"a": 4.76, "b": 7.096, "c": 12.116}, "sites": [["Mn", "4c", 0.0843, 0.25, 0.1271], ["Mn", "4c", 0.2825, 0.25, 0.6943], ["Mn", "4c", 0.2703, 0.25, 0.9117], ["Mn", "8d", 0.0659, 0.0643, 0.307], ["Mn", "8d", 0.2505, 0.564, 0.0155], ["C", "4c", 0.468, 0.25, 0.0623], ["C", "8d", 0.0475, 0.0262, 0.86]], "relaxed_in": "r²SCAN", "starting_structure": "a measured one from the Crystallography Open Database"}, "ground_state": {"method": "r²SCAN", "program": "our DFT code", "energy_above_hull_meV_per_atom": 86, "magnetic_order": "antiferromagnetic"}, "notes_on_the_results": {"notes": ["No conductivity was calculated, since the Boltzmann equation needs every phonon to be real.", "There are imaginary modes at 2 of the 8 wavevectors that were calculated. The lowest calculated mode is 51i cm⁻¹ at q = (1/2, 0, 0). It has 76% of its kinetic energy on Mn and 24% on C, and moves the atoms mostly along b. C moves furthest. So in r²SCAN the crystal would distort at 0 K, but that functional can invent such a mode in a magnetic metal. In our test it gave a stable ferromagnet (hcp Co) a mode of about 250i cm⁻¹ in two codes, where PBEsol has a real one at 266 cm⁻¹.", "The remaining notes are on the crystal's structure and ground state.", "Its volume ends 8% larger than in the measured structure from which it began, which is beyond the usual error."]}, "run_times": {"this_property": ["Our DFT code, r²SCAN single point, 148 runs (spin-polarised): from 2.3 min (40 atoms, 96 k-points) to 13 min (80 atoms, 48 k-points) on 16 vCPUs (AMD EPYC), summing to 17 h.", "Our DFT code, r²SCAN single point, 52 runs (80 atoms, 144 k-points, spin-polarised): 7.2 to 13 min each on 32 vCPUs (AMD EPYC), summing to 7.7 h.", "phonopy, phonon spectrum and thermal properties from given force constants (40 atoms): 3 s on 4 vCPUs (AMD EPYC).", "phonopy, phonon density of states from given force constants (40 atoms): 2 s on 4 vCPUs (AMD EPYC).", "Together these used 519 vCPU-hours."]}}